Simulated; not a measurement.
{"formula": "Na3SrNp2S6", "space_group": "C2/m", "property": "magnetic ground state among collinear orders", "method": {"name": "r²SCAN", "program": "dft", "known_error": "On compounds of Ce, Yb and the actinides in our tests, it told rightly whether a magnet has a net moment or is an antiferromagnet in 29 of 41, and gave moments to 30 of 43 that have no magnetic order."}, "notes": ["The moments are spins alone, and a site's is that within a sphere whose radius is about 0.4 of its atom's shortest bond.", "A label such as S1 counts that element's sites, in the structure's order.", "The values with spin–orbit coupling rest on a further run, with no atom moved and the spins started along c. All the others leave it out. A small change in an actinide's spin doesn't show that the coupling matters little.", "The polarisation is averaged over about 0.1 eV.", "A partly filled 5f shell has several states in r²SCAN, and a calculation can end in one that is up to 0.1 eV per atom above the lowest, with another gap and another ranking of the magnetic orders.", "The moments on neptunium are the spins alone, without the orbital moment, which opposes the spin and is usually as large or larger. The real moments on neptunium, and their order, may be quite different, or they may vanish.", "r²SCAN can give a metal moments that are too large, or that the real one lacks, and can choose the wrong order."], "caution": "Some of these results are doubtful; see the notes after them.", "structure": {"cell": {"a": 17.735, "b": 4.095, "c": 8.207, "beta": 102.35}, "sites": [["Na", "2a", 0, 0, 0], ["Na", "4i", 0.3369, 0, 0.6686], ["Sr", "2c", 0, 0, 0.5], ["Np", "4i", 0.3356, 0, 0.1691], ["S", "4i", 0.1708, 0, 0.6068], ["S", "4i", 0.1736, 0, 0.0666], ["S", "4i", 0.491, 0, 0.2399]], "relaxed_in": "r²SCAN", "starting_structure": "a calculated one from the Alexandria database"}, "values": {"magnetic_order": "ferromagnetic", "kind_of_order_is_decided_in_this_method": false, "net_moment_μB_per_formula_unit": 7.0, "magnetisation_T": 0.28, "site_moments_μB": {"Np": 3.31, "S1": -0.06, "S2": -0.08, "S3": -0.04}, "spin_polarisation_at_fermi_level_percent": 100, "whole_band_gap_of_the_insulating_spin_eV": 3.11, "with_spin_orbit": {"sizes_of_spin_moments_μB": {"Np": 3.14}, "net_spin_moment_μB_per_formula_unit": 6.73}, "without_it_on_the_same_k_points": {"sizes_of_spin_moments_μB": {"Np": 3.31}, "net_spin_moment_μB_per_formula_unit": 7.0}, "list_of_orders_from_another_structure_or_filling": [{"order": "spins opposed in all of the Np–Np pairs at 4.10 Å, none at 6.97 Å and all at 7.10 Å", "energy_meV_per_magnetic_atom": -24}, {"order": "spins opposed in all of the Np–Np pairs at 4.10 Å, all at 6.97 Å and none at 7.10 Å", "energy_meV_per_magnetic_atom": -24}, {"order": "spins opposed in all of the Np–Np pairs at 4.10 Å, all at 6.97 Å and all at 7.10 Å", "energy_meV_per_magnetic_atom": -23}, {"order": "spins opposed in all of the Np–Np pairs at 4.10 Å, none at 6.97 Å and none at 7.10 Å", "energy_meV_per_magnetic_atom": -23}, {"order": "parallel spins", "energy_meV_per_magnetic_atom": 0}]}, "ground_state": {"method": "r²SCAN", "program": "dft", "energy_above_hull_meV_per_atom": 18}, "notes_on_the_results": {"notes": ["By their coarse meshes of k-points, the list's energies can be several meV off.", "The magnetic order is undecided, since an order that lay near or below parallel spins in rougher runs has no final run on this structure. The values are for the lowest that has one.", "This is the lowest state found from 12 collinear starts. The list's distances and energies, per Np, are from rougher runs with fewer k-points, on the structure to which parallel spins first relaxed. With the two compared states relaxed and with the full k-points, the best other state lies 15.3 meV per Np higher. The list leaves out further states, from −1.5 up.", "Parallel spins gain 43 meV per Np in another structure, to which an opposed order led. Much of that gain may come from another filling of the f orbitals, and not from the atoms' moves.", "Another order, which lay 1.5 meV per Np below parallel spins in the rougher runs, has no final run on this state's structure. So their lead may be smaller.", "The list is from before parallel spins gained 43 meV per Np, so its differences hold much of that gain, and aren't couplings of the spins.", "It is a half-metal, with its gap in the minority spin. r²SCAN puts the filled 5f levels of neptunium too high and the empty ones too low, which can close a gap, and then makes its magnetic order and spin polarisation unreliable.", "The ground state's bands, in r²SCAN, touch or overlap only slightly, and that functional can close a real gap."]}}